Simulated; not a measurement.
{"formula": "Ag2CdSiTeSe3", "space_group": "Cm", "property": "point defect", "of": {"defect": "Te vacancy"}, "method": {"name": "r²SCAN+rVV10 supercell at one k-point, searched from several starting structures in PBEsol, corrected for its size, and set against HSE06's band edges", "program": "VASP 6.6.1, with our DFT code for the band edges and the permittivity, and pydefect 0.10.1 for the correction", "known_error": "Seven anion vacancies' levels were 0.6 eV from measured ones on average; formation energies were 0.5 eV off for Schottky and Frenkel pairs, nearly all in halides, and a like calculation of neutral oxygen vacancies was 0.8 eV off."}, "notes": ["Charges from +2 to −2 were calculated, in a supercell of 48 atoms whose images lie 11.1 Å apart. There, at one mean-value k-point, away from Γ, VASP relaxed 16 defect structures with PBEsol, and then, with r²SCAN+rVV10, the best at each charge that the defect held. A relaxation stops, often at its first step in the second functional, once it is predicted to gain under 4 meV more in the first or 8 meV in the second, and that gain is counted. One that runs out of steps may have up to 50 meV left. The size correction (after Kumagai and Oba) uses a static permittivity of 9.7 to 11.2 by axis.", "The remaining notes are on the crystal's structure and ground state.", "r²SCAN+rVV10 puts Cu's and Ag's filled d levels too high, so such a compound's gap is typically 0.6 to 1.1 eV too narrow, and can close."], "caution": "Some of these results are doubtful; see the notes after them.", "values": {"host_band_gap_eV": 1.21, "stable_charges": [2, 0, -1, -2], "transition_levels": [{"charges": "+2/0", "above_valence_band_eV": 0.04, "below_conduction_band_eV": 1.17}, {"charges": "0/-1", "above_valence_band_eV": 1.03, "below_conduction_band_eV": 0.18}, {"charges": "-1/-2", "above_valence_band_eV": 1.08, "below_conduction_band_eV": 0.13}], "formation_energy_with_fermi_level_at_valence_band_top_eV": {"+2": 1.46, "+1": 1.8, "0": 1.54, "-1": 2.57, "-2": 3.65}, "formation_energy_with_fermi_level_in_mid_gap_eV": 1.54, "growth_for_these_energies": {"favours_the_defect": "most", "chemical_potentials_from_elements_at_0_K_eV": {"Te": -0.24}, "in_equilibrium_with": ["the phases into which the crystal would decompose, in its place", "elemental Ag", "solid Ag₂Te from the Materials Project"]}, "opposite_growth": {"chemical_potentials_from_elements_at_0_K_eV": {"Te": 0.0}, "in_equilibrium_with": ["the phases into which the crystal would decompose, in its place", "elemental Te"], "adds_to_formation_energy_eV": 0.24}, "unpaired_electrons": {"+2": 0, "0": 0, "-1": 1, "-2": 0}, "capture_of_a_carrier": {"charge_before": 2, "captures": "electron", "zero_phonon_line_eV": 0.87, "relaxation_energy_eV": 0.84, "mean_phonon_energy_meV": 14, "huang_rhys_factor": 58.4, "classical_barrier_to_nonradiative_capture_eV": 0.0, "emission_peak_if_radiative_eV": null, "emission_width_at_300_K_eV": null}}, "structure": {"cell": {"a": 8.453, "b": 8.272, "c": 7.328, "beta": 124.04}, "sites": [["Ag", "4b", 0, 0.2284, 0], ["Cd", "2a", 0.4725, 0, 0.4823], ["Si", "2a", 0.965, 0, 0.4795], ["Te", "2a", 0.3234, 0, 0.7419], ["Se", "2a", 0.8543, 0, 0.7006], ["Se", "4b", 0.3675, 0.2787, 0.2518]], "relaxed_in": "r²SCAN+rVV10", "starting_structure": "a calculated one from the Open Quantum Materials Database"}, "ground_state": {"method": "r²SCAN+rVV10", "program": "our DFT code", "energy_above_hull_meV_per_atom": 62, "magnetic_order": "none"}, "notes_on_the_results": {"notes": ["Aligned by the mean electrostatic potential, HSE06's valence-band top lies 0.34 eV below r²SCAN+rVV10's, and its conduction-band bottom 0.22 eV above r²SCAN+rVV10's, whose gap is 0.65 eV with the supercell's settings. These values leave out spin–orbit coupling, which hardly changes the ground state's gap. Unless it is said below, a deep level stays put while those edges move, so its depth changes by that edge's shift.", "The level (+2/0) takes more than one electron at once (negative U), and there the charge +1 lies 0.30 eV higher.", "At a charge of +2, its nearest Si (at first 2.52 Å away) moves about 0.7 Å outwards, its 2 nearest Ag (at first 2.77 Å away) move about 0.6 Å outwards, and its nearest Cd (at first 2.81 Å away) moves about 0.75 Å outwards. At a charge of 0, one Ag atom nearby moves 3.3 Å, into the empty site, and then has 1 Si at 2.53 Å, 2 Ag at 2.69 to 2.96 Å, 3 Se at 2.78 to 2.87 Å and 1 Cd at 2.83 Å, while one other Ag atom moves 3.2 Å. At a charge of −1, with one unpaired electron and 52% of the atoms' spin on one Cd, one Si and two Ag, one Ag atom nearby moves 2.4 Å, and then has 1 Se at 2.59 Å, 1 Si at 2.62 Å, 1 Ag at 2.66 Å and 1 Cd at 2.85 Å, while one other Ag atom moves 2.2 Å towards the site. At a charge of −2, one Ag atom nearby moves 2.2 Å, into the empty site, and then has 1 Si at 2.46 Å, 1 Cd at 2.73 Å, 1 Ag at 2.76 Å and 1 Se at 2.76 Å, while one other Ag atom moves 1.3 Å towards the site.", "These energies put the crystal 62 meV per atom above its competing phases of other formulas, so it is taken as level with them, which narrows the chemical potentials' range or fixes them.", "At a charge of +2 the defect can capture an electron from the conduction-band bottom, which frees 0.87 eV. The atoms then move, by 5.2 amu^½ Å in mass-weighted distance, and give 0.84 eV to phonons, so the emission peaks at 0.03 eV. Of that relaxation, 0.05 eV is the correction for the cell's size, mostly for the ions' polarisation beyond it. The motion and its forces are only those within the cell. By the forces that set off that motion, the phonons' mean energy is 14 meV, and so the Huang–Rhys factor is 58. That makes the band 0.26 eV wide at half its height in the cold, and 0.50 eV at 300 K. The two states' parabolas cross 0.00 eV up, which is the classical barrier to capture without light. Any error in HSE06's gap passes into these energies. This capture is at the level (+2/+1), 0.34 eV above the valence-band top and 0.87 eV below the conduction-band bottom. That isn't among the levels above, since the state at a charge of +1 misses being stable by 0.30 eV where it comes nearest. In that state, with one unpaired electron and 40% of the atoms' spin on one Si, its nearest Si (at first 2.52 Å away) moves about 0.1 Å outwards, its 2 nearest Ag (at first 2.77 Å away) move about 0.65 Å outwards, and its nearest Cd (at first 2.81 Å away) moves about 0.8 Å outwards. Stiff modes rule the phonons' mean energy, so the Huang–Rhys factor is a lower bound. By these energies so much of what the capture frees goes to phonons that it would hardly give light, so its peak and width are only for information. In our tests in GaN, this method's emission peaks were 0.15 to 0.9 eV too low.", "That near the valence-band top, and at so high a charge, (+2/0) may not lie in the gap at all, given the error of the correction for the cell's size. That near the conduction-band bottom, and at so high a charge, (−1/−2) may not lie in the gap at all, given the error of the correction for the cell's size.", "No growth is in equilibrium with so unstable a crystal. Its own atoms' chemical potentials are on average 0.06 eV higher than those that are used, and one element's may be many times that, which would shift the formation energies, but not the levels.", "The level (+2/0) lies inside r²SCAN's own valence band, and would leave the gap if it moved with that edge to HSE06's. The level (0/−1) lies inside r²SCAN's own conduction band, and would leave the gap if it moved with that edge to HSE06's. The level (−1/−2) lies inside r²SCAN's own conduction band, and would leave the gap if it moved with that edge to HSE06's. The depth of the level (−1/−2) is nearly all the valence-band top's move to HSE06's and the size correction, so it may in truth be shallow. The charge −1 is stable by only 0.02 eV, which is within this method's error, so it may not be stable at all. At a charge of 0 and −2 it has in effect become Ag on Te's site beside a vacancy of Ag. No barrier to that change was calculated, so a plain vacancy may persist, with other levels. Only the nearest neighbours are listed, so longer bonds may be left out."]}, "run_times": {"this_property": ["Our DFT code, r²SCAN single point, 2 runs (8 atoms): 11 s (45 k-points) and 22 s (180 k-points) on 4 vCPUs (AMD EPYC).", "Our DFT code, r²SCAN single point with band energies (8 atoms, 120 k-points, bands at 195 k-points): 22 s on 16 vCPUs (AMD EPYC).", "Our DFT code, r²SCAN single point with band energies, 2 runs (8 atoms, 120 k-points, bands at 15 k-points): 28 to 32 s each on 4 vCPUs (Intel Xeon).", "Our DFT code, HSE06 single point with band energies (8 atoms, 75 k-points, bands at 1 k-point): 80 s on 16 vCPUs (AMD EPYC).", "Our DFT code, r²SCAN single point with band energies (8 atoms, 100 k-points, bands at 4 k-points): 17 s on 4 vCPUs (AMD EPYC).", "Our DFT code, r²SCAN DFPT Γ-point phonons, permittivity and Born charges with their ground state (8 atoms, 180 k-points, further k-points of its own for the field's response): 2.6 min on 16 vCPUs (AMD EPYC).", "pydefect, finite-size charge corrections, 18 runs: 2 to 3 s each on 4 vCPUs, summing to 37 s.", "Its runs, timed or not, include those on the perfect crystal, and any on an element, but not those behind its hull of competing phases."]}}